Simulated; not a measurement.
{"series": "A molecule breaks one of a surface atom's bonds (the etchant: HI; the proton's relay: none; the surface: Ge(100)-(2×1), with one I on each dimer atom; the site: 1; the atom's end groups: I; the atom's bonds to the solid: 3; the kind of bond: one to the solid)", "what_changes": "the bond", "about": "These values are gathered from the members' own records, and the series may have further members that aren't given here. A pair of members is compared in the methods that have both. The methods disagree on it if two put it in opposite orders, each by more than any stated margin, and it's otherwise too close to tell if one is within that margin. Signs are counted likewise. A percentage is null where the mean size is within the margin. Agreement between methods doesn't show that they're right.", "quantities": [{"quantity": "the barrier from the lowest earlier minimum on the surface to the saddle, in eV", "methods_and_checks": [{"for": ["to *Ge (a back bond)"], "about": "Plane-wave PAW DFT on slabs in VASP 6.6.1, with no zero-point terms. A learned potential proposed the structures, r²SCAN+rVV10 converged them, and any other method is a single point on those. Where 17 saddles from the same search were set against experiments, mostly for small molecules on silicon and metals, r²SCAN+rVV10's energy from the gas was off by 0.38 eV on average (70% of their mean size), and too low in 16. Against seven measured activation energies of eliminations from silanes, halodisilanes and germanes in the gas, r²SCAN+rVV10 with zero-point terms was off by 0.18 eV on average (8%), and missed our mark on the changes between like reactions (0.28 eV off, or about 100% of their mean size). On those molecules ωB97M-V (7%) and CCSD(T) (5%) met our marks. The highest step of one atom's removal didn't predict the measured activation energies of eight whole etches of Si and SiO₂, and missed our mark. Three of those, all by halogens or their atoms, had a stage for which no path to a stable product was found, and the other five were off by 0.8 eV on average (about 80%). These checks, and any counts of repeated searches, are from calculations in our DFT code, another code. The quickest 26 of 28 steps that were searched afresh in both codes had the same sort of outcome, though in one a search found only a part of the path. Their r²SCAN+rVV10 barriers and other energies differed by a mean 0.018 eV (under 2%), and by at most 0.05 eV but for two reaction energies (0.13 and 0.28 eV), whose searches probably found different products. The other 2 weren't compared. RPBE has no dispersion term, so can put a state that dispersion binds, as it does a large adsorbed molecule, far too high. The methods' agreement is therefore also counted without it."}, {"for": ["to *GeI (a dimer bond)"], "about": "Plane-wave PAW DFT on slabs in VASP 6.6.1, with no zero-point terms. A learned potential proposed the structures, r²SCAN+rVV10 converged them, and any other method is a single point on those. Where 17 saddles from the same search were set against experiments, mostly for small molecules on silicon and metals, r²SCAN+rVV10's energy from the gas was off by 0.38 eV on average (70% of their mean size), and too low in 16. Against seven measured activation energies of eliminations from silanes, halodisilanes and germanes in the gas, r²SCAN+rVV10 with zero-point terms was off by 0.18 eV on average (8%), and missed our mark on the changes between like reactions (0.28 eV off, or about 100% of their mean size). On those molecules ωB97M-V (7%) and CCSD(T) (5%) met our marks. The highest step of one atom's removal didn't predict the measured activation energies of eight whole etches of Si and SiO₂, and missed our mark. Three of those, all by halogens or their atoms, had a stage for which no path to a stable product was found, and the other five were off by 0.8 eV on average (about 80%). These checks, and any counts of repeated searches, are from calculations in our DFT code, another code. The quickest 26 of 28 steps that were searched afresh in both codes had the same sort of outcome, though in one a search found only a part of the path. Their r²SCAN+rVV10 barriers and other energies differed by a mean 0.018 eV (under 2%), and by at most 0.05 eV but for two reaction energies (0.13 and 0.28 eV), whose searches probably found different products. The other 2 weren't compared. RPBE has no dispersion term, so can put a state that dispersion binds, as it does a large adsorbed molecule, far too high. The methods' agreement is therefore also counted without it. A value “on a cluster” is a hybrid's on the slab, corrected to the named method on a cluster that is cut from it, and so isn't independent of that hybrid's."}], "members": [{"member": "to *Ge (a back bond)", "note": "Its own record lists a doubt. The path's start lies 1.35 eV above the adsorbed complex. No path up to it was converged, so a higher saddle may lie there. Its highest saddle adds the acid across the bond the other way round, and the H and the halogen then change places. ", "r²SCAN+rVV10": 2.16, "HSE06-D3(BJ)": 1.99, "rev-vdW-DF2": 1.8, "RPBE": 2.7}, {"member": "to *GeI (a dimer bond)", "r²SCAN+rVV10": 2.39, "HSE06-D3(BJ)": 2.32, "rev-vdW-DF2": 1.95, "RPBE": 2.93, "ωB97M-V on a cluster": 2.67}], "agreement": {"margin": 0.03, "all methods but RPBE and ωB97M-V on a cluster": {"on_each_member's_sign": {"agree": 2, "disagree": 0}, "on_each_pair's_order": {"agree": 1, "disagree": 0}}, "all methods": {"on_each_member's_sign": {"agree": 2, "disagree": 0}, "on_each_pair's_order": {"agree": 1, "disagree": 0}}, "HSE06-D3(BJ) against r²SCAN+rVV10": {"on_each_member's_sign": {"agree": 2, "disagree": 0}, "on_each_pair's_order": {"agree": 1, "disagree": 0}, "mean_difference": -0.12, "mean_absolute_difference_as_percent_of_the_mean_size": 5.3, "mean_absolute_difference_in_changes_between_members_as_percent_of_their_mean_size": 43.5}, "rev-vdW-DF2 against r²SCAN+rVV10": {"on_each_member's_sign": {"agree": 2, "disagree": 0}, "on_each_pair's_order": {"agree": 1, "disagree": 0}, "mean_difference": -0.4, "mean_absolute_difference_as_percent_of_the_mean_size": 17.6, "mean_absolute_difference_in_changes_between_members_as_percent_of_their_mean_size": 34.8}, "RPBE against r²SCAN+rVV10": {"on_each_member's_sign": {"agree": 2, "disagree": 0}, "on_each_pair's_order": {"agree": 1, "disagree": 0}, "mean_difference": 0.54, "mean_absolute_difference_as_percent_of_the_mean_size": 23.7, "mean_absolute_difference_in_changes_between_members_as_percent_of_their_mean_size": 0.0}}}, {"quantity": "the largest rise on the whole way from the reactants to the products, any desorption included, in eV", "methods_and_checks": [{"for": ["to *Ge (a back bond)"], "about": "Plane-wave PAW DFT on slabs in VASP 6.6.1, with no zero-point terms. A learned potential proposed the structures, r²SCAN+rVV10 converged them, and any other method is a single point on those. Where 17 saddles from the same search were set against experiments, mostly for small molecules on silicon and metals, r²SCAN+rVV10's energy from the gas was off by 0.38 eV on average (70% of their mean size), and too low in 16. Against seven measured activation energies of eliminations from silanes, halodisilanes and germanes in the gas, r²SCAN+rVV10 with zero-point terms was off by 0.18 eV on average (8%), and missed our mark on the changes between like reactions (0.28 eV off, or about 100% of their mean size). On those molecules ωB97M-V (7%) and CCSD(T) (5%) met our marks. The highest step of one atom's removal didn't predict the measured activation energies of eight whole etches of Si and SiO₂, and missed our mark. Three of those, all by halogens or their atoms, had a stage for which no path to a stable product was found, and the other five were off by 0.8 eV on average (about 80%). These checks, and any counts of repeated searches, are from calculations in our DFT code, another code. The quickest 26 of 28 steps that were searched afresh in both codes had the same sort of outcome, though in one a search found only a part of the path. Their r²SCAN+rVV10 barriers and other energies differed by a mean 0.018 eV (under 2%), and by at most 0.05 eV but for two reaction energies (0.13 and 0.28 eV), whose searches probably found different products. The other 2 weren't compared. RPBE has no dispersion term, so can put a state that dispersion binds, as it does a large adsorbed molecule, far too high. The methods' agreement is therefore also counted without it."}, {"for": ["to *GeI (a dimer bond)"], "about": "Plane-wave PAW DFT on slabs in VASP 6.6.1, with no zero-point terms. A learned potential proposed the structures, r²SCAN+rVV10 converged them, and any other method is a single point on those. Where 17 saddles from the same search were set against experiments, mostly for small molecules on silicon and metals, r²SCAN+rVV10's energy from the gas was off by 0.38 eV on average (70% of their mean size), and too low in 16. Against seven measured activation energies of eliminations from silanes, halodisilanes and germanes in the gas, r²SCAN+rVV10 with zero-point terms was off by 0.18 eV on average (8%), and missed our mark on the changes between like reactions (0.28 eV off, or about 100% of their mean size). On those molecules ωB97M-V (7%) and CCSD(T) (5%) met our marks. The highest step of one atom's removal didn't predict the measured activation energies of eight whole etches of Si and SiO₂, and missed our mark. Three of those, all by halogens or their atoms, had a stage for which no path to a stable product was found, and the other five were off by 0.8 eV on average (about 80%). These checks, and any counts of repeated searches, are from calculations in our DFT code, another code. The quickest 26 of 28 steps that were searched afresh in both codes had the same sort of outcome, though in one a search found only a part of the path. Their r²SCAN+rVV10 barriers and other energies differed by a mean 0.018 eV (under 2%), and by at most 0.05 eV but for two reaction energies (0.13 and 0.28 eV), whose searches probably found different products. The other 2 weren't compared. RPBE has no dispersion term, so can put a state that dispersion binds, as it does a large adsorbed molecule, far too high. The methods' agreement is therefore also counted without it. A value “on a cluster” is a hybrid's on the slab, corrected to the named method on a cluster that is cut from it, and so isn't independent of that hybrid's."}], "members": [{"member": "to *Ge (a back bond)", "note": "Its own record lists a doubt. Its highest saddle adds the acid across the bond the other way round, and the H and the halogen then change places. ", "r²SCAN+rVV10": 2.16, "HSE06-D3(BJ)": 1.99, "rev-vdW-DF2": 1.8, "RPBE": 2.81}, {"member": "to *GeI (a dimer bond)", "r²SCAN+rVV10": 2.39, "HSE06-D3(BJ)": 2.32, "rev-vdW-DF2": 1.95, "RPBE": 2.97, "ωB97M-V on a cluster": 2.67}], "agreement": {"margin": 0.03, "all methods but RPBE and ωB97M-V on a cluster": {"on_each_member's_sign": {"agree": 2, "disagree": 0}, "on_each_pair's_order": {"agree": 1, "disagree": 0}}, "all methods": {"on_each_member's_sign": {"agree": 2, "disagree": 0}, "on_each_pair's_order": {"agree": 1, "disagree": 0}}, "HSE06-D3(BJ) against r²SCAN+rVV10": {"on_each_member's_sign": {"agree": 2, "disagree": 0}, "on_each_pair's_order": {"agree": 1, "disagree": 0}, "mean_difference": -0.12, "mean_absolute_difference_as_percent_of_the_mean_size": 5.3, "mean_absolute_difference_in_changes_between_members_as_percent_of_their_mean_size": 43.5}, "rev-vdW-DF2 against r²SCAN+rVV10": {"on_each_member's_sign": {"agree": 2, "disagree": 0}, "on_each_pair's_order": {"agree": 1, "disagree": 0}, "mean_difference": -0.4, "mean_absolute_difference_as_percent_of_the_mean_size": 17.6, "mean_absolute_difference_in_changes_between_members_as_percent_of_their_mean_size": 34.8}, "RPBE against r²SCAN+rVV10": {"on_each_member's_sign": {"agree": 2, "disagree": 0}, "on_each_pair's_order": {"agree": 1, "disagree": 0}, "mean_difference": 0.615, "mean_absolute_difference_as_percent_of_the_mean_size": 27.0, "mean_absolute_difference_in_changes_between_members_as_percent_of_their_mean_size": 30.4}}}, {"quantity": "the saddle's energy from the gas, in eV", "methods_and_checks": [{"for": ["to *Ge (a back bond)"], "about": "Plane-wave PAW DFT on slabs in VASP 6.6.1, with no zero-point terms. A learned potential proposed the structures, r²SCAN+rVV10 converged them, and any other method is a single point on those. Where 17 saddles from the same search were set against experiments, mostly for small molecules on silicon and metals, r²SCAN+rVV10's energy from the gas was off by 0.38 eV on average (70% of their mean size), and too low in 16. Against seven measured activation energies of eliminations from silanes, halodisilanes and germanes in the gas, r²SCAN+rVV10 with zero-point terms was off by 0.18 eV on average (8%), and missed our mark on the changes between like reactions (0.28 eV off, or about 100% of their mean size). On those molecules ωB97M-V (7%) and CCSD(T) (5%) met our marks. The highest step of one atom's removal didn't predict the measured activation energies of eight whole etches of Si and SiO₂, and missed our mark. Three of those, all by halogens or their atoms, had a stage for which no path to a stable product was found, and the other five were off by 0.8 eV on average (about 80%). These checks, and any counts of repeated searches, are from calculations in our DFT code, another code. The quickest 26 of 28 steps that were searched afresh in both codes had the same sort of outcome, though in one a search found only a part of the path. Their r²SCAN+rVV10 barriers and other energies differed by a mean 0.018 eV (under 2%), and by at most 0.05 eV but for two reaction energies (0.13 and 0.28 eV), whose searches probably found different products. The other 2 weren't compared. RPBE has no dispersion term, so can put a state that dispersion binds, as it does a large adsorbed molecule, far too high. The methods' agreement is therefore also counted without it."}, {"for": ["to *GeI (a dimer bond)"], "about": "Plane-wave PAW DFT on slabs in VASP 6.6.1, with no zero-point terms. A learned potential proposed the structures, r²SCAN+rVV10 converged them, and any other method is a single point on those. Where 17 saddles from the same search were set against experiments, mostly for small molecules on silicon and metals, r²SCAN+rVV10's energy from the gas was off by 0.38 eV on average (70% of their mean size), and too low in 16. Against seven measured activation energies of eliminations from silanes, halodisilanes and germanes in the gas, r²SCAN+rVV10 with zero-point terms was off by 0.18 eV on average (8%), and missed our mark on the changes between like reactions (0.28 eV off, or about 100% of their mean size). On those molecules ωB97M-V (7%) and CCSD(T) (5%) met our marks. The highest step of one atom's removal didn't predict the measured activation energies of eight whole etches of Si and SiO₂, and missed our mark. Three of those, all by halogens or their atoms, had a stage for which no path to a stable product was found, and the other five were off by 0.8 eV on average (about 80%). These checks, and any counts of repeated searches, are from calculations in our DFT code, another code. The quickest 26 of 28 steps that were searched afresh in both codes had the same sort of outcome, though in one a search found only a part of the path. Their r²SCAN+rVV10 barriers and other energies differed by a mean 0.018 eV (under 2%), and by at most 0.05 eV but for two reaction energies (0.13 and 0.28 eV), whose searches probably found different products. The other 2 weren't compared. RPBE has no dispersion term, so can put a state that dispersion binds, as it does a large adsorbed molecule, far too high. The methods' agreement is therefore also counted without it. A value “on a cluster” is a hybrid's on the slab, corrected to the named method on a cluster that is cut from it, and so isn't independent of that hybrid's."}], "members": [{"member": "to *Ge (a back bond)", "note": "Its own record lists a doubt. Its highest saddle adds the acid across the bond the other way round, and the H and the halogen then change places. ", "r²SCAN+rVV10": 1.93, "HSE06-D3(BJ)": 1.69, "rev-vdW-DF2": 1.57, "RPBE": 2.81}, {"member": "to *GeI (a dimer bond)", "r²SCAN+rVV10": 2.17, "HSE06-D3(BJ)": 2.03, "rev-vdW-DF2": 1.72, "RPBE": 2.97, "ωB97M-V on a cluster": 2.42}], "agreement": {"margin": 0.03, "all methods but RPBE and ωB97M-V on a cluster": {"on_each_member's_sign": {"agree": 2, "disagree": 0}, "on_each_pair's_order": {"agree": 1, "disagree": 0}}, "all methods": {"on_each_member's_sign": {"agree": 2, "disagree": 0}, "on_each_pair's_order": {"agree": 1, "disagree": 0}}, "HSE06-D3(BJ) against r²SCAN+rVV10": {"on_each_member's_sign": {"agree": 2, "disagree": 0}, "on_each_pair's_order": {"agree": 1, "disagree": 0}, "mean_difference": -0.19, "mean_absolute_difference_as_percent_of_the_mean_size": 9.3, "mean_absolute_difference_in_changes_between_members_as_percent_of_their_mean_size": 41.7}, "rev-vdW-DF2 against r²SCAN+rVV10": {"on_each_member's_sign": {"agree": 2, "disagree": 0}, "on_each_pair's_order": {"agree": 1, "disagree": 0}, "mean_difference": -0.405, "mean_absolute_difference_as_percent_of_the_mean_size": 19.8, "mean_absolute_difference_in_changes_between_members_as_percent_of_their_mean_size": 37.5}, "RPBE against r²SCAN+rVV10": {"on_each_member's_sign": {"agree": 2, "disagree": 0}, "on_each_pair's_order": {"agree": 1, "disagree": 0}, "mean_difference": 0.84, "mean_absolute_difference_as_percent_of_the_mean_size": 41.0, "mean_absolute_difference_in_changes_between_members_as_percent_of_their_mean_size": 33.3}}}, {"quantity": "the adsorption energy, in eV", "methods_and_checks": [{"for": ["to *Ge (a back bond)"], "about": "Plane-wave PAW DFT on slabs in VASP 6.6.1, with no zero-point terms. A learned potential proposed the structures, r²SCAN+rVV10 converged them, and any other method is a single point on those. Where 17 saddles from the same search were set against experiments, mostly for small molecules on silicon and metals, r²SCAN+rVV10's energy from the gas was off by 0.38 eV on average (70% of their mean size), and too low in 16. Against seven measured activation energies of eliminations from silanes, halodisilanes and germanes in the gas, r²SCAN+rVV10 with zero-point terms was off by 0.18 eV on average (8%), and missed our mark on the changes between like reactions (0.28 eV off, or about 100% of their mean size). On those molecules ωB97M-V (7%) and CCSD(T) (5%) met our marks. The highest step of one atom's removal didn't predict the measured activation energies of eight whole etches of Si and SiO₂, and missed our mark. Three of those, all by halogens or their atoms, had a stage for which no path to a stable product was found, and the other five were off by 0.8 eV on average (about 80%). These checks, and any counts of repeated searches, are from calculations in our DFT code, another code. The quickest 26 of 28 steps that were searched afresh in both codes had the same sort of outcome, though in one a search found only a part of the path. Their r²SCAN+rVV10 barriers and other energies differed by a mean 0.018 eV (under 2%), and by at most 0.05 eV but for two reaction energies (0.13 and 0.28 eV), whose searches probably found different products. The other 2 weren't compared. RPBE has no dispersion term, so can put a state that dispersion binds, as it does a large adsorbed molecule, far too high. The methods' agreement is therefore also counted without it."}, {"for": ["to *GeI (a dimer bond)"], "about": "Plane-wave PAW DFT on slabs in VASP 6.6.1, with no zero-point terms. A learned potential proposed the structures, r²SCAN+rVV10 converged them, and any other method is a single point on those. Where 17 saddles from the same search were set against experiments, mostly for small molecules on silicon and metals, r²SCAN+rVV10's energy from the gas was off by 0.38 eV on average (70% of their mean size), and too low in 16. Against seven measured activation energies of eliminations from silanes, halodisilanes and germanes in the gas, r²SCAN+rVV10 with zero-point terms was off by 0.18 eV on average (8%), and missed our mark on the changes between like reactions (0.28 eV off, or about 100% of their mean size). On those molecules ωB97M-V (7%) and CCSD(T) (5%) met our marks. The highest step of one atom's removal didn't predict the measured activation energies of eight whole etches of Si and SiO₂, and missed our mark. Three of those, all by halogens or their atoms, had a stage for which no path to a stable product was found, and the other five were off by 0.8 eV on average (about 80%). These checks, and any counts of repeated searches, are from calculations in our DFT code, another code. The quickest 26 of 28 steps that were searched afresh in both codes had the same sort of outcome, though in one a search found only a part of the path. Their r²SCAN+rVV10 barriers and other energies differed by a mean 0.018 eV (under 2%), and by at most 0.05 eV but for two reaction energies (0.13 and 0.28 eV), whose searches probably found different products. The other 2 weren't compared. RPBE has no dispersion term, so can put a state that dispersion binds, as it does a large adsorbed molecule, far too high. The methods' agreement is therefore also counted without it. A value “on a cluster” is a hybrid's on the slab, corrected to the named method on a cluster that is cut from it, and so isn't independent of that hybrid's."}], "members": [{"member": "to *Ge (a back bond)", "note": "Its own record lists a doubt.", "r²SCAN+rVV10": -0.23, "HSE06-D3(BJ)": -0.3, "rev-vdW-DF2": -0.22, "RPBE": 0.11}, {"member": "to *GeI (a dimer bond)", "r²SCAN+rVV10": -0.22, "HSE06-D3(BJ)": -0.29, "rev-vdW-DF2": -0.23, "RPBE": 0.04, "ωB97M-V on a cluster": -0.24}], "agreement": {"margin": 0.03, "all methods but RPBE and ωB97M-V on a cluster": {"on_each_member's_sign": {"agree": 2, "disagree": 0}, "on_each_pair's_order": {"agree": 0, "disagree": 0, "too_close_to_tell": 1}}, "all methods": {"on_each_member's_sign": {"agree": 0, "disagree": 2}, "on_each_pair's_order": {"agree": 0, "disagree": 0, "too_close_to_tell": 1}}, "HSE06-D3(BJ) against r²SCAN+rVV10": {"on_each_member's_sign": {"agree": 2, "disagree": 0}, "on_each_pair's_order": {"agree": 0, "disagree": 0, "too_close_to_tell": 1}, "mean_difference": -0.07, "mean_absolute_difference_as_percent_of_the_mean_size": 31.1, "mean_absolute_difference_in_changes_between_members_as_percent_of_their_mean_size": null}, "rev-vdW-DF2 against r²SCAN+rVV10": {"on_each_member's_sign": {"agree": 2, "disagree": 0}, "on_each_pair's_order": {"agree": 0, "disagree": 0, "too_close_to_tell": 1}, "mean_difference": 0.0, "mean_absolute_difference_as_percent_of_the_mean_size": 4.4, "mean_absolute_difference_in_changes_between_members_as_percent_of_their_mean_size": null}, "RPBE against r²SCAN+rVV10": {"on_each_member's_sign": {"agree": 0, "disagree": 2}, "on_each_pair's_order": {"agree": 0, "disagree": 0, "too_close_to_tell": 1}, "mean_difference": 0.3, "mean_absolute_difference_as_percent_of_the_mean_size": 133.3, "mean_absolute_difference_in_changes_between_members_as_percent_of_their_mean_size": null}}}, {"quantity": "the reaction energy, in eV", "methods_and_checks": [{"for": ["to *Ge (a back bond)"], "about": "Plane-wave PAW DFT on slabs in VASP 6.6.1, with no zero-point terms. A learned potential proposed the structures, r²SCAN+rVV10 converged them, and any other method is a single point on those. Where 17 saddles from the same search were set against experiments, mostly for small molecules on silicon and metals, r²SCAN+rVV10's energy from the gas was off by 0.38 eV on average (70% of their mean size), and too low in 16. Against seven measured activation energies of eliminations from silanes, halodisilanes and germanes in the gas, r²SCAN+rVV10 with zero-point terms was off by 0.18 eV on average (8%), and missed our mark on the changes between like reactions (0.28 eV off, or about 100% of their mean size). On those molecules ωB97M-V (7%) and CCSD(T) (5%) met our marks. The highest step of one atom's removal didn't predict the measured activation energies of eight whole etches of Si and SiO₂, and missed our mark. Three of those, all by halogens or their atoms, had a stage for which no path to a stable product was found, and the other five were off by 0.8 eV on average (about 80%). These checks, and any counts of repeated searches, are from calculations in our DFT code, another code. The quickest 26 of 28 steps that were searched afresh in both codes had the same sort of outcome, though in one a search found only a part of the path. Their r²SCAN+rVV10 barriers and other energies differed by a mean 0.018 eV (under 2%), and by at most 0.05 eV but for two reaction energies (0.13 and 0.28 eV), whose searches probably found different products. The other 2 weren't compared. RPBE has no dispersion term, so can put a state that dispersion binds, as it does a large adsorbed molecule, far too high. The methods' agreement is therefore also counted without it."}, {"for": ["to *GeI (a dimer bond)"], "about": "Plane-wave PAW DFT on slabs in VASP 6.6.1, with no zero-point terms. A learned potential proposed the structures, r²SCAN+rVV10 converged them, and any other method is a single point on those. Where 17 saddles from the same search were set against experiments, mostly for small molecules on silicon and metals, r²SCAN+rVV10's energy from the gas was off by 0.38 eV on average (70% of their mean size), and too low in 16. Against seven measured activation energies of eliminations from silanes, halodisilanes and germanes in the gas, r²SCAN+rVV10 with zero-point terms was off by 0.18 eV on average (8%), and missed our mark on the changes between like reactions (0.28 eV off, or about 100% of their mean size). On those molecules ωB97M-V (7%) and CCSD(T) (5%) met our marks. The highest step of one atom's removal didn't predict the measured activation energies of eight whole etches of Si and SiO₂, and missed our mark. Three of those, all by halogens or their atoms, had a stage for which no path to a stable product was found, and the other five were off by 0.8 eV on average (about 80%). These checks, and any counts of repeated searches, are from calculations in our DFT code, another code. The quickest 26 of 28 steps that were searched afresh in both codes had the same sort of outcome, though in one a search found only a part of the path. Their r²SCAN+rVV10 barriers and other energies differed by a mean 0.018 eV (under 2%), and by at most 0.05 eV but for two reaction energies (0.13 and 0.28 eV), whose searches probably found different products. The other 2 weren't compared. RPBE has no dispersion term, so can put a state that dispersion binds, as it does a large adsorbed molecule, far too high. The methods' agreement is therefore also counted without it. A value “on a cluster” is a hybrid's on the slab, corrected to the named method on a cluster that is cut from it, and so isn't independent of that hybrid's."}], "members": [{"member": "to *Ge (a back bond)", "note": "Its own record lists a doubt. It's to the lowest product found. The path's own is +1.08 eV in r²SCAN+rVV10.", "r²SCAN+rVV10": 0.92, "HSE06-D3(BJ)": 0.69, "rev-vdW-DF2": 0.64, "RPBE": 1.84}, {"member": "to *GeI (a dimer bond)", "note": "It's to the lowest product found. The path's own is +1.14 eV in r²SCAN+rVV10. ", "r²SCAN+rVV10": 0.9, "HSE06-D3(BJ)": 0.55, "rev-vdW-DF2": 0.65, "RPBE": 2.01}], "agreement": {"margin": 0.03, "all methods but RPBE": {"on_each_member's_sign": {"agree": 2, "disagree": 0}, "on_each_pair's_order": {"agree": 0, "disagree": 0, "too_close_to_tell": 1}}, "all methods": {"on_each_member's_sign": {"agree": 2, "disagree": 0}, "on_each_pair's_order": {"agree": 0, "disagree": 1}}, "HSE06-D3(BJ) against r²SCAN+rVV10": {"on_each_member's_sign": {"agree": 2, "disagree": 0}, "on_each_pair's_order": {"agree": 0, "disagree": 0, "too_close_to_tell": 1}, "mean_difference": -0.29, "mean_absolute_difference_as_percent_of_the_mean_size": 31.9, "mean_absolute_difference_in_changes_between_members_as_percent_of_their_mean_size": null}, "rev-vdW-DF2 against r²SCAN+rVV10": {"on_each_member's_sign": {"agree": 2, "disagree": 0}, "on_each_pair's_order": {"agree": 0, "disagree": 0, "too_close_to_tell": 1}, "mean_difference": -0.265, "mean_absolute_difference_as_percent_of_the_mean_size": 29.1, "mean_absolute_difference_in_changes_between_members_as_percent_of_their_mean_size": null}, "RPBE against r²SCAN+rVV10": {"on_each_member's_sign": {"agree": 2, "disagree": 0}, "on_each_pair's_order": {"agree": 0, "disagree": 0, "too_close_to_tell": 1}, "mean_difference": 1.01, "mean_absolute_difference_as_percent_of_the_mean_size": 111.5, "mean_absolute_difference_in_changes_between_members_as_percent_of_their_mean_size": null}}}]}